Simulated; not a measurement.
{"formula": "TiRh5P", "space_group": "P4/mmm", "property": "optical response and colour of a metal", "method": {"name": "r²SCAN", "program": "dft", "known_error": "In our tests on 21 metals, its reflectance near 633 nm missed the measured one by 4 percentage points in the median, but by 19 to 28 in copper, TiN and AuAl₂, and in an earlier test by 38 in VN."}, "notes": ["The spectrum is that of independent particles, without local fields or spin–orbit coupling. The free electrons' damping isn't calculated, but taken as 0.1 eV. The transitions between bands are smeared by 0.1 eV, and their lifetimes, which would smooth peaks and dips, are left out.", "A reflectance is a flat surface's at normal incidence, and the colour is that of its mirror reflection in daylight. They and ε are means over polarisations. The film is free-standing and has that mean ε, and the sunlight is AM1.5G. The sphere is far smaller than the wavelength, and a value for a range is a mean over photon energy. The dip is the lowest clear local minimum from 390 to 750 nm, and its place is only rough.", "The lowest plasmon is taken as the first energy at which ε₁ rises through zero with an ε₂ under 2, or under 5 if that zero is sharp. The strongest peak of energy loss can lie far higher. Over 8 eV ε₁ often grazes zero, so the plasmon can be many eV wide, and another zero could have counted. Its energy hasn't been tested against measurement."], "structure": {"cell": {"a": 3.859, "c": 6.576}, "sites": [["Ti", "1a", 0, 0, 0], ["Rh", "1c", 0.5, 0.5, 0], ["Rh", "4i", 0, 0.5, 0.2903], ["P", "1d", 0.5, 0.5, 0.5]], "relaxed_in": "r²SCAN", "starting_structure": "a calculated one from the Open Quantum Materials Database"}, "values": {"unscreened_plasma_energy_of_free_electrons_eV": 4.83, "least_unscreened_plasma_energy_over_polarisations_eV": 4.7, "polarisation_of_plasmon_and_onset": "none, as they are those of the mean ε", "lowest_plasmon_eV": 23.23, "interband_onset_eV": null, "reflectance_percent": {"450 nm": 63, "550 nm": 55, "633 nm": 54, "650 nm": 55}, "permittivity_at_633_nm": {"ε1": 6.5, "ε2": 26}, "dip_in_reflectance": {"wavelength_nm": 600, "reflectance_percent": 53}, "interband_ε2": {"0.5 eV": 59, "0.75 eV": 49, "1 eV": 35, "1.25 eV": 33, "1.5 eV": 25, "2 eV": 25, "3 eV": 30, "5 eV": 8.8}, "colour_CIELAB": {"L*": 79, "a*": 1, "b*": -7, "C*": 7}, "sunlight_absorbed_by_an_opaque_piece_percent": 39, "daylight_through_a_10_nm_film_percent": 15, "width_of_hyperbolic_range_eV": 0.0, "absorption_of_a_small_sphere_in_water_um2_per_um3": {"400 to 700 nm": 7.7, "700 to 1350 nm": 4.4}, "mean_interband_ε2_from_800_to_2500_nm": 40}, "ground_state": {"method": "r²SCAN", "program": "dft", "energy_above_hull_meV_per_atom": 24, "magnetic_order": "none"}, "notes_on_the_results": {"notes": ["The free electrons' plasma energy is 4.83 eV (4.7 across c and 5.1 along c). The mean ε₁ first rises through zero at 1.45 eV, but with an ε₂ of 28 that is too damped to count as a plasmon. The lowest zero that is sharp, or has little loss, is the plasmon at 23.23 eV.", "Up to 8 eV, the mean ε₂ of the transitions between bands has a local peak of 36 at 2.7 eV. It is already over 1 at 0.3 eV, the lowest energy that is looked at, so no onset is given. A clear window, in which it stays under 1 just above the plasmon, is looked for only where the plasmon lies under 5 eV.", "At 633 nm, depending on the polarisation, it reflects 57% across c and 49% along c, a contrast of 8 points.", "The absorption of a small sphere of it in water has no strong, clear peak between 0.5 and 5 eV, but rises to 56 μm² per μm³ by 5 eV. The sphere's plasmon needs ε₁ near −3.5 and a small ε₂.", "From 0.76 eV to 1.71 eV, ε₁ is negative for one polarisation and positive for another, and that is the widest of several such stretches. But to count as hyperbolic it has to be larger in size than ε₂ in both, and no such range is 0.05 eV wide. Within that stretch it comes nearest at 1.00 eV, where ε is 13 + 40i across c and −34 + 32i along c."]}, "run_times": {"this_property": ["r²SCAN single point with independent-particle optics (7 atoms, 640 k-points, 320-point k-mesh for the optics, 113 bands, k·p interpolation between the k-points): 53 s on 4 vCPUs (AMD EPYC)."]}}